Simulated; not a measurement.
{"formula": "Pb4Zr3TiO12", "space_group": "I4mm", "property": "barrier to an ion's migration", "of": {"ion": "Pb", "charge": 2, "mechanism": "vacancy", "path": "the easiest"}, "method": {"name": "HSE06 in a supercell, on paths from nudged elastic bands in the learned potential PET-MAD", "program": "The DFT code, with UPET 0.3.1 and ASE 3.30 for the paths"}, "notes": ["The barrier is the least energy, above the lowest form of one isolated vacancy, at which the hops that were found join into an endless path. The energy to make the vacancy, its binding to other defects, and zero-point motion are left out.", "The potential's own values and the size corrections come from structures that the learned potential PET-MAD relaxed and DFT didn't. The potential was trained on r²SCAN, and has no notion of charge.", "Each energy has its own size correction, for the strain between the defect and its periodic copies, which the potential finds in a cell of 320 atoms. By a sum over point charges, the charge's interaction with its copies makes the barrier too high by about 0.8 eV divided by the static permittivity, which wasn't calculated.", "HSE06 samples the supercell's whole zone with one special k-point.", "Fixed settings of the search for hops, unless a run says otherwise: BFGS relaxes the defect's forms to 0.015 eV/Å or for 150 steps, whichever comes first. A band starts with 5 to 9 images between its ends, and has springs of 1 eV/Å² and the improved tangent. FIRE moves it to 0.3 eV/Å or for 25 steps, and then, with its top image climbing and looser limits for the others, to 0.04 eV/Å or for 80 steps. A band that passes a resting place is split there. A top image that hasn't settled is then moved on its own, by BFGS. A hop is given up if its ends relax to other places, if over 0.12 eV/Å is left on its top image, or if an atom jumps over 2.2 Å between images. In a larger cell BFGS relaxes each form and saddle to 0.01 eV/Å or for 110 steps, with a saddle kept from moving along its band. Any band still running 120 minutes into the search is stopped, and so is any relaxation at 180 minutes.", "Fixed settings of DFT's correction of a hop: it takes up to 10 quasi-Newton steps, which start from the potential's force constants and move no atom over 0.2 Å. They end once the next is predicted to change the energy by under 0.02 eV, or 0.06 after the last that is allowed, and that change is added. A saddle whose first forces reach 0.15 eV/Å (rms) is also tested by a step off it, if any step is left. HSE06 takes its own such steps after the semilocal functional's, from that one's geometry and force constants wherever it has settled the cell.", "The values leave out spin–orbit coupling.", "The remaining notes are on the crystal's structure and ground state.", "The gap in r²SCAN is typically 20 to 30% too narrow, by our tests.", "With spin–orbit coupling a gap in r²SCAN is usually too narrow, so it needn't be nearer the real one than the gap without."], "caution": "Some of these results are doubtful; see the notes after them.", "structure": {"cell": {"a": 8.148, "c": 8.56}, "sites": [["Pb", "8c", 0.2385, 0.2385, 0], ["Zr", "2a", 0, 0, 0.2901], ["Zr", "4b", 0, 0.5, 0.2836], ["Ti", "2a", 0, 0, 0.774], ["O", "2a", 0, 0, 0.0598], ["O", "2a", 0, 0, 0.57], ["O", "4b", 0, 0.5, 0.0535], ["O", "8d", 0.2405, 0, 0.8204], ["O", "8d", 0.2511, 0, 0.3276]], "relaxed_in": "r²SCAN", "starting_structure": "an ordered model of a disordered alloy, made by putting other elements into a structure from the Materials Project or the Crystallography Open Database and relaxing it with the learned potential PET-OMat"}, "values": {"barrier_eV": 2.82, "path_crosses_the_crystal": "in the ab plane", "hops_calculated_in_DFT": [{"between": "two Pb sites", "length_Å": 3.89, "direction": "along a", "saddle_above_the_lowest_form_eV": 2.24}, {"between": "two Pb sites", "length_Å": 4.26, "direction": "along a", "saddle_above_the_lowest_form_eV": 2.82}, {"between": "two Pb sites", "length_Å": 4.29, "saddle_above_the_lowest_form_eV": 3.51}], "neighbours_of_the_moving_ion": {"at_the_limiting_saddle": "4 O at 2.28 to 2.36 Å and 1 Ti at 3.08 Å", "nearest_other_atom_there": "Zr at 3.19 Å", "nearest_O_there_had_they_not_moved": "1.93 to 2.26 Å", "nearest_O_when_it_is_on_its_lattice_site": "5 at 2.48 to 2.80 Å"}, "size_correction_in_the_barrier_eV": -0.03, "by_the_learned_potential_alone": {"barrier_eV": 2.83, "energies_along_the_limiting_hop_without_size_correction_eV": [0.01, 0.18, 0.46, 1.53, 2.87, 1.52, 0.45, 0.15, 0.0], "limiting_hop_bows_by_Å": 0.6}}, "ground_state": {"method": "r²SCAN", "program": "dft", "energy_above_hull_meV_per_atom": 40, "magnetic_order": "none"}, "notes_on_the_results": {"notes": ["The supercell has 80 atoms and repeats every 11.5 Å, with the crystal's lattice held. The vacancy is made by removing Pb²⁺, against a uniform background charge, so no polaron goes with it. The lattice is r²SCAN's, and HSE06's own could give another barrier. The potential has no notion of charge, so its own energies may be those of another charge.", "In PET-MAD the perfect supercell is slightly unstable: relaxed from small random shifts, its atoms end up to 0.25 Å from their sites, and its energy falls by 2.6 meV per atom, or 0.21 eV in all. The hops are those of the distorted supercell, with one of each kind standing for the rest.", "For comparison, r²SCAN by the DFT code puts the limiting saddle 2.89 eV above the same form of the vacancy, with the same correction for the cell's size, where HSE06 has 2.82.", "On the vacancy as r²SCAN had relaxed it, HSE06 found forces of 0.14 eV/Å (rms), and took 1 step, which moved atoms by up to 0.06 Å. On the saddle as r²SCAN had relaxed it, HSE06 found forces of 0.15 eV/Å (rms), and took 1 step, which moved atoms by up to 0.06 Å.", "HSE06's barrier was sought only for the easiest path. In the semilocal functional, the easiest path takes 2.89 eV, and joining hops into one network in all three directions takes 3.60 eV, by a calculation that rests partly on structures which only the potential relaxed.", "In the supercell the potential has 2.87 eV for the saddle that limits its own easiest path, and on the same structures, with no atom moved, a second potential, PET-OMat, has 2.63 eV.", "The search follows a limited number of forms and hops, and can miss a lower path. Of 8 candidate hops, 3 were followed to a saddle.", "The remaining notes are on the crystal's structure and ground state.", "Another structure of this formula, one from the Materials Project in space group Pm, lies 9 meV per atom below the crystal."]}, "run_times": {"this_property": ["HSE06 single point, 10 runs: from 22 s (20 atoms, 3×3×3 k-mesh) to 2.5 min (79 atoms, 1 k-point, charged cell) on 16 vCPUs, summing to 11 min.", "The learned potential PET-MAD, relaxations and nudged elastic bands for a vacancy's hops (79 atoms, at least 3 paths, minima and saddles relaxed again with 319 atoms): 22 min on 16 vCPUs (AMD EPYC).", "The learned potential PET-MAD, finite-difference Hessian to precondition DFT's steps, 4 runs (79 atoms): 66 s to 1.9 min each on 4 vCPUs, summing to 5.3 min.", "r²SCAN single point, 16 runs (79 atoms, 1 k-point, charged cell): 23 to 37 s each on 4 vCPUs (AMD EPYC), summing to 7.8 min.", "Together these used 9.7 vCPU-hours."]}}